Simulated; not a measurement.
{"formula": "V3Ga", "space_group": "Fm-3m", "property": "refractive index and optical absorption", "method": {"name": "r²SCAN by independent particles, moved to HSE06's gap, without excitons, local fields, phonons or spin–orbit coupling", "program": "dft", "known_error": "We have no test on magnets, and in our tests on 54 other crystals with direct gaps over 1.2 eV, it missed the refractive index measured below the gap by 3% on average."}, "notes": ["HSE06 can open a false gap in a magnetic chalcogenide, pnictide or intermetallic compound of V, Cr, Fe, Co or Ni that is really a metal, or make a real gap far too wide: in one of our tests three times the measured one.", "The onsets share the error of HSE06's gap. In our tests on 44 magnetic insulators of 3d metals, HSE06 missed the measured gap, mostly an edge of absorption, by 0.7 eV on average, and was usually too wide.", "Coordinates of k are in the reciprocal axes of the conventional cell.", "The remaining notes are on the crystal's structure and ground state.", "r²SCAN can choose the wrong magnetic order, or give one to a crystal that really has none."], "caution": "Some of these results are doubtful; see the notes after them.", "values": {"refractive_index_at_long_wavelengths": 6.24, "electronic_permittivity": 39.0, "refractive_index_at_589_nm": 4.47, "abbe_number": null, "onset_of_direct_absorption_at_1_per_μm_eV": 0.79, "onset_above_band_gap_eV": 0.0, "onset_of_direct_absorption_at_10_per_μm_eV": 0.83, "direct_absorption_at_589_nm_per_μm": 66, "efficiency_of_an_ideal_solar_cell_0.5_μm_thick_by_direct_absorption_percent": 25.8}, "structure": {"cell": {"a": 6.066}, "sites": [["V", "4a", 0, 0, 0], ["V", "8c", 0.25, 0.25, 0.25], ["Ga", "4b", 0.5, 0.5, 0.5]], "relaxed_in": "r²SCAN", "starting_structure": "a calculated one from the Open Quantum Materials Database"}, "ground_state": {"method": "r²SCAN", "program": "dft", "energy_above_hull_meV_per_atom": 0, "magnetic_order": "antiferromagnetic"}, "notes_on_the_results": {"notes": ["Every transition is moved up by 0.52 eV, which makes the least direct gap 0.79 eV, as in HSE06. That is also its band gap.", "The transition across r²SCAN's least direct gap, at a point near k = (0.57, 0.57, 0), is weak: its Kane energy 2|p|²/m is 0.80 eV, as a mean over polarisations. No transition at that point up to 3.0 eV higher has a mean Kane energy of 1 eV. But absorption is strong just above that gap, so the transition across the least direct gap doesn't describe the edge.", "Up to 8 eV, the mean ε₂, smoothed by 0.1 eV, has peaks of 44 at 1.5 eV and 29 at 3.2 eV.", "Light of 589 nm lies above the direct gap, so the index there is the real part of a complex one, which we haven't tested and which can change fast with the wavelength. The index doesn't rise from 656 nm to 486, where it is 4.37 and 3.76, so it has no Abbe number.", "Sunlight (AM1.5G) offers 54.9 mA/cm² above the band gap of 0.79 eV, of which a film 500 nm thick on a mirror, with no reflection at its front, absorbs 54.8. With only the radiative loss of a perfect absorber with that gap, a film's efficiency would be 25.8%. That is as uncertain as the absorption near the edge.", "The shift exceeds the gap that it corrects, so the strength of the absorption near the edge is uncertain. Where that absorption is strong, the index is uncertain too, even at long wavelengths. In a magnet one shift for all transitions is crude, and those within an ion's own shell, which colour many such crystals, are missing.", "The remaining notes are on the crystal's structure and ground state.", "Calculated moments can open a gap as narrow as this crystal's in one that is really a metal, as r²SCAN's do in TaSe₂, though a real gap may also be wider."]}, "run_times": {"this_property": ["HSE06 single point with band energies, 3 runs (4 atoms, 5×5×5 k-mesh, spin-polarised): from 12 s (bands at 3 k-points) to 18 s (bands at 11 k-points) on 16 vCPUs (Intel Xeon), summing to 44 s.", "HSE06 single point (4 atoms, 5×5×5 k-mesh, spin-polarised): 10 s on 16 vCPUs (Intel Xeon).", "r²SCAN single point with independent-particle optics (4 atoms, 9×9×9 k-mesh, 54 bands, k·p interpolation between the k-points, spin-polarised): 41 s on 4 vCPUs (Intel Xeon).", "r²SCAN single point with independent-particle optics (4 atoms, 9×9×9 k-mesh, 1 k-point for the optics, 21 empty bands, spin-polarised): 24 s on 4 vCPUs (Intel Xeon).", "Together these used 19 vCPU-minutes."]}}